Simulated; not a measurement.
{"material": "amorphous SiO₂/largely crystalline HfO₂ with an oxide layer of 50% Be and 50% Zr", "family": "dipole layers between amorphous silica and largely crystalline hafnia", "design": {"dopant": "Zr", "codopant": "Be", "share": 50}, "added_cations_1e14_per_cm2": {"Be": 3.63, "Zr": 3.63}, "method": "Learned potentials made this structure. NEP89 quenched the two films, and PET-MAD relaxed them, and then, with every mass set to 25 u, melted the middle of the stack at 5000 K, held it at 3200 K for 4.5 ps, cooled it to 1400 K in 9 ps and then to 100 K, and relaxed it. r²SCAN at 500 eV (PAW, Γ point, dipole correction) then relaxed it for up to 12 steps, towards 0.12 eV/Å. Atoms tagged 0 stayed where the potentials put them, and those tagged 2 moved as one body. The undoped stacks' and crystalline oxides' values were calculated beforehand in the DFT code, with the same PAW files. A threshold shift is the vacuum step of a blank, which is the same stack with a layer of HfO₂, less this stack's.", "check_against_measurements": "This method missed its check: for six elements, differences between mean shifts were 0.32 V off, where 0.25 was allowed and predicting no change gives 0.44. That supports a large change's direction, and not its size. The other quantities are unchecked. No measured shift was compared for Be. No measured shift was compared for Zr.", "limits": "There is no silicon channel, gate metal or fixed charge, and the layer was put at the interface by hand. The potentials have no explicit long-range electrostatics. PET-MAD's energies favour large dipoles more than r²SCAN's do, so it probably exaggerates differences between layers. The slab's free faces can set its gap. The melt's height is fixed by an assumed volume for each oxide, which the added thickness mostly repeats.", "note": "This is one small glass. Its step scatters from glass to glass by 0.6 to 1.2 V, depending on the layer, so only the mean of many is a prediction. A state's shares are as the DFT code divides it among the atoms, and another division would give other shares.", "zero_of_the_shifts": "The blank only adds HfO₂ to HfO₂, which should shift nothing, yet its vacuum step lies 0.26 ± 0.05 V from that of the stack with no layer, for an unknown cause. So the zero of these shifts is unsure by about that much, and those from the blank were mostly more negative than the measured ones.", "threshold_shift_of_all_cells_V": {"mean": 0.034, "standard_error": 0.067, "cells": 128, "mean_from_the_stack_with_no_layer": 0.299}, "r2SCAN": {"vacuum_step_hafnia_less_silica_eV": -2.276, "slab_gap_eV": 3.749, "highest_filled_state_shares": {"O": 0.93, "Si": 0.01, "Hf": 0.02, "Be": 0.02, "Zr": 0.01}, "lowest_empty_state_shares": {"O": 0.39, "Si": 0.0, "Hf": 0.6, "Be": 0.0, "Zr": 0.01}, "threshold_shift_V": 0.911, "largest_force_left_eV_per_angstrom": 0.07, "dopants": {"Be": {"effective_coordination_number": 3.05, "oxygen_bond_angstrom": 1.558, "share_of_its_oxygens_on_Si": 0.55, "share_of_its_oxygens_on_Hf": 0.36}, "Zr": {"effective_coordination_number": 4.62, "oxygen_bond_angstrom": 2.049, "share_of_its_oxygens_on_Si": 0.37, "share_of_its_oxygens_on_Hf": 0.53}}, "Si_O_Si_bridges": 37, "oxygens_on_one_Si": 21, "O_O_bonds": 0}, "structure_from_the_learned_potentials": {"cell_angstrom": [10.5, 10.5, 29.0], "elements": "O O O O O Si Si O Si Si Si Si O O O O O O Si O O O Si O Si Si O Si Si O O O O O O Si O O O O Si O O O O Si Si Si O O O Si Si Si O O O O O O O Si O O O Si O O Si Si O O Hf O O O Hf Hf O O O O Hf O O Hf O O Hf O Hf O O O Hf O O O O O Hf Hf O O O O O O O Hf O O O O O O O Hf Hf Hf Hf O O O O O Hf O O Hf Hf O O Hf Hf O O Hf Hf O Hf Hf O O O O O O O Be O O Be O O Zr Zr O O Zr O Be Be Zr", "tags": "00011101110100101100001110110011101000110001010010101100001001111000111112211211212111211122221112222112222221121112112221112222221211211211122111111111111111111111", "positions_angstrom": [[0.65, 7.372, 8.881], [7.923, 1.244, 9.11], [8.606, 9.774, 6.097], [3.375, 4.522, 11.178], [3.212, 1.07, 11.145], [7.567, 6.96, 10.276], [7.054, 9.508, 6.54], [6.658, 8.256, 10.711], [8.082, 2.823, 9.47], [5.286, 7.932, 11.51], [3.577, 5.791, 7.472], [10.302, 7.152, 14.936], [9.646, 9.429, 8.405], [1.666, 3.479, 5.545], [9.095, 7.538, 10.391], [0.365, 2.667, 7.643], [7.759, 2.944, 12.928], [2.207, 6.88, 11.228], [6.63, 6.561, 7.275], [2.725, 1.775, 7.166], [2.504, 6.864, 6.873], [7.392, 6.573, 8.72], [3.887, 4.258, 12.669], [0.695, 0.792, 11.752], [5.625, 10.492, 16.18], [6.426, 0.661, 8.847], [5.399, 0.334, 9.987], [6.485, 2.805, 11.982], [10.016, 9.482, 6.836], [9.395, 3.806, 5.772], [9.344, 3.134, 10.372], [5.276, 0.759, 17.522], [0.019, 0.898, 14.9], [0.58, 0.2, 6.654], [5.743, 1.295, 12.27], [1.262, 1.297, 7.656], [8.175, 3.65, 8.085], [7.003, 2.709, 5.846], [6.732, 3.024, 10.399], [4.533, 9.341, 11.879], [0.353, 3.848, 6.496], [1.536, 0.612, 9.085], [5.041, 6.431, 7.564], [10.459, 3.262, 12.745], [3.737, 4.37, 6.726], [0.118, 3.714, 11.199], [5.783, 1.675, 6.155], [3.136, 2.977, 6.161], [9.015, 7.406, 14.004], [4.432, 2.27, 5.428], [6.773, 9.339, 13.706], [7.929, 3.869, 6.499], [3.22, 5.946, 10.422], [1.685, 1.315, 10.607], [6.676, 9.743, 8.113], [6.801, 7.912, 6.37], [5.627, 1.62, 7.79], [6.175, 0.134, 5.713], [3.522, 2.896, 13.42], [0.434, 5.36, 7.113], [0.163, 8.031, 6.42], [10.191, 8.478, 9.583], [0.462, 8.914, 10.908], [4.551, 6.885, 10.495], [0.109, 5.31, 11.229], [0.928, 6.899, 7.326], [2.892, 5.455, 8.903], [7.207, 5.324, 6.388], [4.629, 0.382, 11.366], [0.985, 1.522, 16.015], [5.535, 4.11, 12.424], [0.812, 1.03, 17.612], [9.88, 1.387, 13.057], [1.515, 0.134, 21.559], [10.26, 8.239, 23.569], [10.371, 4.055, 19.588], [4.001, 2.599, 15.306], [3.263, 1.55, 22.042], [8.534, 7.095, 18.219], [10.286, 1.404, 19.923], [6.764, 0.181, 23.514], [4.676, 8.75, 18.645], [10.261, 6.799, 22.046], [4.95, 6.255, 17.939], [3.224, 7.336, 16.055], [9.994, 2.654, 18.172], [5.011, 7.914, 21.756], [7.155, 5.408, 13.958], [1.374, 0.106, 19.367], [1.847, 8.879, 18.485], [5.012, 9.387, 23.144], [8.523, 5.385, 21.56], [3.262, 0.181, 23.515], [8.509, 7.911, 21.758], [1.649, 5.075, 19.543], [3.247, 0.83, 19.767], [9.093, 4.47, 17.507], [6.758, 8.24, 23.572], [5.012, 2.665, 21.752], [6.763, 5.43, 23.515], [5.012, 4.136, 23.143], [10.48, 7.791, 18.213], [2.993, 4.2, 15.999], [10.265, 5.43, 23.519], [3.262, 5.432, 23.517], [3.263, 8.241, 23.57], [8.523, 0.134, 21.56], [1.514, 5.384, 21.56], [10.264, 0.179, 23.517], [8.571, 5.422, 19.361], [0.414, 3.056, 16.357], [8.512, 2.662, 21.757], [3.232, 6.514, 19.932], [1.486, 6.267, 17.922], [8.656, 3.854, 15.203], [1.511, 7.912, 21.759], [5.171, 0.809, 14.942], [2.383, 5.827, 15.169], [3.26, 6.801, 22.044], [6.76, 6.801, 22.046], [1.512, 9.386, 23.145], [3.474, 5.514, 13.571], [6.683, 1.302, 19.997], [3.293, 3.976, 19.311], [5.017, 0.138, 21.559], [10.264, 2.99, 23.567], [8.512, 9.385, 23.145], [6.76, 2.991, 23.568], [1.515, 2.662, 21.755], [1.514, 4.136, 23.144], [8.409, 0.253, 19.443], [3.264, 2.99, 23.569], [6.72, 6.559, 19.92], [3.247, 7.466, 18.013], [6.761, 1.552, 22.044], [10.342, 6.58, 19.929], [7.031, 9.408, 19.035], [8.516, 4.136, 23.144], [6.513, 7.681, 18.062], [10.01, 9.457, 19.219], [5.14, 0.075, 19.402], [10.264, 1.549, 22.043], [5.013, 5.386, 21.558], [6.823, 4.374, 18.625], [5.662, 7.046, 12.845], [7.355, 5.762, 11.287], [8.46, 1.516, 17.923], [6.249, 9.034, 16.29], [6.909, 6.611, 16.287], [6.459, 5.604, 12.544], [10.332, 8.076, 16.246], [0.214, 5.606, 15.417], [8.019, 4.138, 13.854], [2.53, 1.344, 15.74], [5.714, 3.431, 15.947], [5.022, 4.996, 19.46], [6.998, 7.571, 14.416], [1.374, 2.916, 10.491], [8.36, 0.45, 12.376], [0.436, 7.15, 11.896], [1.064, 7.289, 13.88], [7.058, 0.039, 12.891], [9.954, 4.303, 15.936], [7.164, 4.572, 16.413]]}, "structure_after_r2SCAN": {"cell_angstrom": [10.5, 10.5, 29.0], "elements": "O O O O O Si Si O Si Si Si Si O O O O O O Si O O O Si O Si Si O Si Si O O O O O O Si O O O O Si O O O O Si Si Si O O O Si Si Si O O O O O O O Si O O O Si O O Si Si O O Hf O O O Hf Hf O O O O Hf O O Hf O O Hf O Hf O O O Hf O O O O O Hf Hf O O O O O O O Hf O O O O O O O Hf Hf Hf Hf O O O O O Hf O O Hf Hf O O Hf Hf O O Hf Hf O Hf Hf O O O O O O O Be O O Be O O Zr Zr O O Zr O Be Be Zr", "tags": "00011101110100101100001110110011101000110001010010101100001001111000111112211211212111211122221112222112222221121112112221112222221211211211122111111111111111111111", "positions_angstrom": [[0.65, 7.372, 8.881], [7.923, 1.244, 9.11], [8.606, 9.774, 6.097], [3.386, 4.506, 11.182], [3.186, 0.997, 11.161], [7.578, 6.924, 10.286], [7.054, 9.508, 6.54], [6.68, 8.216, 10.756], [8.076, 2.823, 9.473], [5.284, 7.887, 11.509], [3.577, 5.791, 7.472], [10.137, 7.033, 15.033], [9.646, 9.429, 8.405], [1.666, 3.479, 5.545], [9.109, 7.5, 10.39], [0.365, 2.667, 7.643], [7.738, 2.864, 12.96], [2.239, 6.861, 11.26], [6.63, 6.561, 7.275], [2.725, 1.775, 7.166], [2.504, 6.864, 6.873], [7.392, 6.573, 8.72], [3.857, 4.208, 12.681], [0.655, 0.775, 11.773], [5.344, 10.326, 16.259], [6.426, 0.661, 8.847], [5.406, 0.332, 9.996], [6.463, 2.744, 12.0], [10.016, 9.482, 6.836], [9.395, 3.806, 5.772], [9.341, 3.109, 10.382], [4.968, 0.556, 17.615], [-0.076, 0.876, 14.957], [0.58, 0.2, 6.654], [5.707, 1.258, 12.298], [1.262, 1.297, 7.656], [8.175, 3.65, 8.085], [7.003, 2.709, 5.846], [6.735, 3.001, 10.426], [4.544, 9.299, 11.874], [0.353, 3.848, 6.496], [1.536, 0.612, 9.085], [5.041, 6.431, 7.564], [10.432, 3.236, 12.772], [3.737, 4.37, 6.726], [0.113, 3.675, 11.223], [5.783, 1.675, 6.155], [3.136, 2.977, 6.161], [8.795, 7.339, 14.228], [4.432, 2.27, 5.428], [6.662, 9.244, 13.844], [7.929, 3.869, 6.499], [3.236, 5.925, 10.419], [1.666, 1.281, 10.624], [6.676, 9.743, 8.113], [6.801, 7.912, 6.37], [5.627, 1.62, 7.79], [6.175, 0.134, 5.713], [3.446, 2.838, 13.405], [0.434, 5.36, 7.113], [0.163, 8.031, 6.42], [10.187, 8.471, 9.58], [0.467, 8.895, 10.908], [4.562, 6.867, 10.463], [0.132, 5.274, 11.218], [0.928, 6.899, 7.326], [2.892, 5.455, 8.903], [7.207, 5.324, 6.388], [4.623, 0.345, 11.369], [0.838, 1.452, 16.14], [5.506, 4.044, 12.448], [0.604, 0.897, 17.715], [9.833, 1.355, 13.09], [1.246, -0.077, 21.685], [9.99, 8.028, 23.696], [10.116, 3.872, 19.729], [3.84, 2.501, 15.304], [2.993, 1.34, 22.169], [8.282, 6.943, 18.346], [10.023, 1.238, 20.041], [6.495, -0.03, 23.64], [4.422, 8.562, 18.803], [9.991, 6.588, 22.172], [4.685, 6.095, 18.052], [2.992, 7.178, 16.169], [9.753, 2.496, 18.289], [4.742, 7.703, 21.882], [7.062, 5.317, 14.001], [1.111, -0.053, 19.475], [1.597, 8.716, 18.635], [4.743, 9.176, 23.27], [8.254, 5.174, 21.686], [2.992, -0.03, 23.642], [8.239, 7.7, 21.884], [1.393, 4.902, 19.666], [2.982, 0.662, 19.912], [8.879, 4.338, 17.628], [6.489, 8.029, 23.698], [4.742, 2.454, 21.878], [6.494, 5.219, 23.641], [4.743, 3.925, 23.269], [10.235, 7.63, 18.337], [2.818, 4.093, 15.987], [9.995, 5.219, 23.646], [2.993, 5.221, 23.643], [2.993, 8.03, 23.696], [8.254, -0.077, 21.686], [1.245, 5.173, 21.686], [9.995, -0.032, 23.643], [8.313, 5.262, 19.477], [0.245, 2.963, 16.525], [8.243, 2.451, 21.883], [2.977, 6.329, 20.062], [1.234, 6.109, 18.071], [8.508, 3.727, 15.302], [1.242, 7.701, 21.885], [4.953, 0.66, 15.013], [2.228, 5.717, 15.157], [2.991, 6.59, 22.171], [6.49, 6.59, 22.172], [1.243, 9.175, 23.271], [3.413, 5.444, 13.609], [6.413, 1.115, 20.122], [3.038, 3.815, 19.405], [4.747, -0.073, 21.685], [9.995, 2.778, 23.693], [8.243, 9.174, 23.271], [6.491, 2.78, 23.695], [1.246, 2.451, 21.882], [1.245, 3.924, 23.27], [8.143, 0.094, 19.551], [2.995, 2.779, 23.695], [6.458, 6.377, 20.047], [2.983, 7.296, 18.13], [6.492, 1.341, 22.17], [10.081, 6.405, 20.058], [6.781, 9.256, 19.096], [8.246, 3.925, 23.27], [6.256, 7.516, 18.157], [9.75, 9.311, 19.312], [4.868, -0.101, 19.505], [9.994, 1.338, 22.169], [4.744, 5.176, 21.684], [6.583, 4.236, 18.706], [5.604, 6.969, 12.838], [7.36, 5.724, 11.302], [8.214, 1.374, 18.048], [5.949, 8.856, 16.387], [6.674, 6.438, 16.396], [6.45, 5.547, 12.548], [10.219, 7.925, 16.374], [0.052, 5.482, 15.498], [7.924, 4.043, 13.932], [2.392, 1.292, 15.902], [5.549, 3.275, 15.993], [4.768, 4.833, 19.562], [6.801, 7.452, 14.53], [1.378, 2.889, 10.525], [8.349, 0.31, 12.49], [0.454, 7.112, 11.869], [0.868, 7.171, 13.93], [7.056, -0.112, 13.005], [9.792, 4.19, 16.06], [6.987, 4.419, 16.495]]}, "run_times": ["melt and quench of 2 cells with the learned potential PET-MAD, 64 runs (164 atoms): 2,131 to 5,766 s each on 4 vCPUs (AMD EPYC, Intel Xeon).", "r²SCAN relaxation, 128 runs (164 atoms): 101 to 643 s each on 16 vCPUs (AMD EPYC, Intel Xeon).", "HSE06 single point, 4 runs (164 atoms): 531 to 794 s each on 16 vCPUs (AMD EPYC, Intel Xeon)."]}